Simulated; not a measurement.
{"formula": "VOF2", "space_group": "P1", "property": "refractive index and optical absorption", "method": {"name": "r²SCAN+U by independent particles, moved to HSE06's gap, without excitons, local fields, phonons or spin–orbit coupling", "program": "dft", "known_error": "We have no test on magnets, and in our tests on 54 other crystals with direct gaps over 1.2 eV, it missed the refractive index measured below the gap by 3% on average."}, "notes": ["In a magnet one shift for all transitions is crude, and those within an ion's own shell, which colour many such crystals, are missing.", "HSE06 can hold up moments and open a false gap in a compound that is really a metal, as many with one d electron or a mixed valence are.", "The onsets share the error of HSE06's gap. In our tests on seven magnetic oxides of Ti or V, HSE06's gap was 0.9 to 2.2 eV wider than the measured one.", "Coordinates of k are in the reciprocal axes of the conventional cell.", "The remaining notes are on the crystal's structure and ground state.", "In our tests on five chlorides and bromides, the gap in r²SCAN with a U was up to 1.5 eV too narrow. We have tested no fluoride, whose gap may be several eV too narrow.", "r²SCAN+U can choose the wrong magnetic order, or give one to a crystal that really has none."], "caution": "The crystal's structure or ground state is in some doubt; see the notes after the results.", "structure": {"cell": {"a": 5.136, "b": 5.128, "c": 13.11, "alpha": 90.09, "beta": 90.34, "gamma": 119.9}, "sites": [["V", "1a", 0, 0, 0], ["V", "1a", 0.0142, -0.0019, 0.4939], ["V", "1a", 0.3268, 0.7071, 0.3278], ["V", "1a", 0.3669, 0.6686, 0.8375], ["V", "1a", 0.628, 0.327, 0.1631], ["V", "1a", 0.7344, 0.3616, 0.6661], ["O", "1a", -0.0092, 0.5724, 0.7501], ["O", "1a", 0.0774, 0.7757, 0.4196], ["O", "1a", 0.3488, 0.2581, 0.0862], ["O", "1a", 0.411, -0.0044, 0.2524], ["O", "1a", 0.6521, 0.7494, 0.914], ["O", "1a", 0.9156, 0.2686, 0.5856], ["F", "1a", 0.0665, 0.3317, 0.9157], ["F", "1a", 0.2543, 0.9297, 0.9134], ["F", "1a", 0.2509, 0.3582, 0.4174], ["F", "1a", 0.3376, 0.106, 0.5858], ["F", "1a", 0.4108, 0.4056, 0.7472], ["F", "1a", 0.5805, -0.0019, 0.7422], ["F", "1a", 0.5965, 0.5976, 0.2565], ["F", "1a", 0.6553, 0.9356, 0.4223], ["F", "1a", 0.7469, 0.0758, 0.0867], ["F", "1a", 0.7469, 0.6807, 0.5886], ["F", "1a", 0.9349, 0.6725, 0.0865], ["F", "1a", 0.9933, 0.4112, 0.2503]], "relaxed_in": "r²SCAN+U (U = 1 eV on V)", "starting_structure": "a calculated one from the Materials Project"}, "values": {"refractive_index_at_long_wavelengths": 2.0, "electronic_permittivity": 4.02, "refractive_index_at_589_nm": 2.21, "refractive_index_at_589_nm_by_polarisation": {"at 31° from b": 2.02, "at 36° from a": 2.09, "at 40° from c": 2.49}, "birefringence_at_long_wavelengths": 0.309, "birefringence_at_589_nm": 0.474, "abbe_number": null, "onset_of_direct_absorption_at_1_per_μm_eV": 2.48, "onset_above_band_gap_eV": 0.07, "onset_of_direct_absorption_at_10_per_μm_eV": 2.67, "direct_absorption_at_589_nm_per_μm": 0, "efficiency_of_an_ideal_solar_cell_0.5_μm_thick_by_direct_absorption_percent": 12.6}, "ground_state": {"method": "r²SCAN+U", "program": "dft", "energy_above_hull_meV_per_atom": 26, "magnetic_order": "ferromagnetic", "kind_of_order_is_decided_in_this_method": false}, "notes_on_the_results": {"notes": ["Every transition is moved up by 1.08 eV, which makes the least direct gap 2.43 eV, as in HSE06. The band gap in HSE06 is 2.41 eV, and without phonons nothing is absorbed between the two.", "The transition across r²SCAN+U's least direct gap, at the zone-boundary point k = (0.5, −0.5, 0), is forbidden or nearly so: its Kane energy 2|p|²/m is under 0.01 eV. No transition at that point up to 3.0 eV higher has a mean Kane energy of 1 eV.", "Some polarisation reaches 1 per μm at 2.47 eV, and at 2.65 eV all of them do, a spread of 0.18 eV. The first polarisation lies nearly perpendicular to the bc plane and the last at 13° from b, 88° apart.", "Up to 9 eV, the mean ε₂, smoothed, has peaks of 4.2 at 3.0 eV, 3.3 at 6.0 eV and 3.4 at 6.8 eV.", "The mean index rises by 0.4106 from 656 to 486 nm, for an Abbe number of 2.9, which doesn't count, since the crystal absorbs at or near those wavelengths.", "Sunlight (AM1.5G) offers 7.3 mA/cm² above the band gap of 2.41 eV, of which a film 500 nm thick on a mirror, with no reflection at its front, absorbs 6.5. With only the radiative loss of a perfect absorber with that gap, a film's efficiency would be 12.6%.", "The remaining notes are on the crystal's structure and ground state.", "The crystal lies 26 meV per atom above another structure of this formula, one from our own calculations in space group Cc.", "The magnetic order is undecided, since the lowest states are too close to rank with confidence."]}, "run_times": {"this_property": ["HSE06 single point with band energies (24 atoms, 24 k-points, bands at 5 k-points, spin-polarised): 3.0 min on 16 vCPUs (AMD EPYC).", "r²SCAN+U single point with independent-particle optics, 2 runs (24 atoms, 160 k-points, spin-polarised): 3.5 min (1 k-point for the optics, 61 empty bands) and 21 min (97 empty bands) on 16 vCPUs (AMD EPYC).", "Together these used 7.3 vCPU-hours."]}}